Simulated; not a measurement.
{"material": "La(111) on YF₃(111) (β-YF₃ structure)", "family": "metal films on oxides and halides", "design": {"metal": "La(111)", "substrate": "YF3(111)"}, "interface": "La(111) on YF₃(111) (β-YF₃ structure)", "metal_structure": "fcc", "model": "A clean film on a clean face, at 0 K. It is strained to a common cell with at least six of its atoms to a layer, and never to a smaller one or a multiple of that, even where the two lattices match, so it usually meets the face at many different sites. The work of adhesion is the work to part them, or twice the metal's surface energy if that is less. The contact angle follows from it by the Young–Dupré equation.", "method": "r²SCAN+rVV10 with PAW at 450 eV, in the DFT code. The learned potential PET-MAD searched for the face's reconstruction and the film's placing, and DFT relaxed the lowest that it found, with the ceramic's lower half held and the film's outer layers rigid. There is no dipole correction. Each material's crystal and surface energy, and an insulator's band edges, were calculated once beforehand, and aren't among this design's timed runs.", "check_against_measurements": {"summary": "The work of adhesion was compared with published wetting, mostly read at second hand (Harding 1970, Ogino 1973, Li 1992, Gladkikh 2015, and others). Nearly all is of liquid drops, whose works were divided by 0.78, the median ratio of the liquids' measured tensions to the calculated surface energies. On 46 pairs, changes were 0.73 J/m² off, against 0.84 for predicting none, but changes of substrate alone were no better than predicting none, and Fe, Co and Ni on silica came out about 1 J/m² too low. So the least change is supported only for a change of metal. A single contact angle, fitted to all pairs, does better, at 0.60. Pairs that reacted in the laboratory were left out, though some are allowed here, such as Ti on MgO. The angle was not scored, and the height and the barrier are unchecked. Three pairs that were found later, on Y₂O₃ and BaTiO₃, were missed by 0.4 to 0.6 J/m², and leave those figures nearly as they are. Only 16 of the listed crystals were compared, so the rest are unchecked, as are films of Sb, Bi and compounds.", "properties": {"work of adhesion": {"bar": "missed, with an error in a change of 0.73 J/m² where at most 0.45 was allowed, and 73% of signs right where 80% were needed", "least_change_taken_as_resolved": "0.8 J/m²"}}, "failed": {"a work of adhesion's change between two substrates": "an error in a change of 0.68 J/m², against a bar of 0.45 and 0.60 for predicting no change"}}, "work_of_adhesion_J_per_m2": 0.94, "work_to_part_J_per_m2": 0.94, "work_to_part_before_sides_relax_J_per_m2": 1.53, "work_to_part_by_PET_MAD_J_per_m2": 1.0, "given_back_as_sides_relax_J_per_m2": {"film": 0.2, "ceramic": 0.39}, "contact_angle_degrees": 84, "metal_surface_energy_J_per_m2": 0.85, "ceramic_surface_energy_mean_of_both_faces_J_per_m2": 0.97, "first_layer_above_highest_ceramic_atom_angstrom": 1.73, "first_layer_to_nearest_ceramic_atom": {"La–F": {"least_angstrom": 2.44, "mean_angstrom": 2.73, "film_atoms": 10, "film_atoms_near_the_least": 9, "near_means_within_angstrom": 0.35}, "La–Y": {"least_angstrom": 3.5, "mean_angstrom": 3.76, "film_atoms": 10, "film_atoms_near_the_least": 7, "near_means_within_angstrom": 0.35}}, "in_the_top_angstrom_of_a_cell_of_the_bare_face": "4 F", "area_angstrom2": 119.0, "film_principal_strains": [0.051, -0.0438], "angle_as_laid_between_film_shortest_in_plane_bond_and_face_shortest_repeat_degrees": 0.0, "k_mesh": [4, 2, 1], "electron_barrier_with_HSE06_edges_eV": 2.54, "ceramic_HSE06_gap_on_its_mesh_eV": 10.32, "barrier_range_over_the_middle_atoms_eV": 0.71, "barrier_definition": "The bulk's HSE06 conduction edge, lined up on the electrostatic potential at the slab's middle atoms, less the slab's r²SCAN+rVV10 Fermi level. The range is the span of those atoms' line-ups. That span is between single sites of a thin, relaxed slab, and isn't the mean's error. In 173 test designs the innermost atoms alone moved the mean by at most about 0.25 eV.", "bulk_HSE06_and_r2SCAN_edges_seconds_on_16_CPUs": 31, "crystals": ["YF₃ is indexed in Pnma, with a = 6.364 Å, b = 6.838 Å, c = 4.347 Å, as DFT relaxed it. It started from the Crystallography Open Database's entry 4124705, which PET-MAD relaxed first."], "structure_relaxed_by_PET_MAD": {"cell_angstrom": [[7.707, 0.0, 0.0], [-2.804, 15.446, 0.0], [0.0, 0.0, 31.239]], "elements": ["F", "F", "F", "F", "F", "F", "F", "F", "Y", "Y", "F", "F", "F", "F", "Y", "Y", "Y", "Y", "F", "F", "F", "F", "Y", "Y", "F", "F", "F", "F", "F", "F", "F", "F", "F", "F", "F", "F", "F", "F", "F", "F", "Y", "Y", "F", "F", "F", "F", "Y", "Y", "Y", "Y", "F", "F", "F", "F", "Y", "Y", "F", "F", "F", "F", "F", "F", "F", "F", "F", "F", "F", "F", "F", "F", "F", "F", "Y", "Y", "F", "F", "F", "F", "Y", "Y", "Y", "Y", "F", "F", "F", "F", "Y", "Y", "F", "F", "F", "F", "F", "F", "F", "F", "La", "La", "La", "La", "La", "La", "La", "La", "La", "La", "La", "La", "La", "La", "La", "La", "La", "La", "La", "La", "La", "La", "La", "La", "La", "La", "La", "La", "La", "La", "La", "La", "La", "La", "La", "La", "La", "La", "La", "La"], "positions_angstrom": [[-0.987, 6.795, 5.5], [1.465, 14.518, 5.5], [1.054, 1.328, 5.818], [3.506, 9.052, 5.818], [6.737, 3.662, 6.091], [1.482, 11.386, 6.091], [4.523, 5.338, 6.112], [-0.733, 13.062, 6.112], [4.762, 7.451, 6.529], [-0.494, 15.174, 6.529], [2.615, 3.462, 6.693], [5.067, 11.185, 6.693], [4.141, 1.261, 6.56], [-1.115, 8.984, 6.56], [0.454, 7.324, 7.004], [2.905, 15.047, 7.004], [4.776, 3.373, 7.166], [-0.479, 11.096, 7.166], [6.476, 1.601, 7.388], [1.22, 9.324, 7.388], [2.681, 6.955, 7.369], [-2.574, 14.678, 7.369], [0.62, 2.959, 7.475], [3.072, 10.682, 7.475], [0.86, 5.274, 7.773], [3.312, 12.997, 7.773], [6.22, 6.739, 8.098], [0.965, 14.462, 8.098], [2.011, 1.221, 8.188], [4.463, 8.944, 8.188], [6.459, 3.982, 8.595], [1.204, 11.705, 8.595], [4.11, 4.926, 8.676], [-1.146, 12.649, 8.676], [0.817, 7.484, 9.17], [3.269, 15.207, 9.17], [4.42, 2.166, 9.217], [-0.836, 9.89, 9.217], [1.962, 3.548, 9.325], [4.414, 11.272, 9.325], [2.243, 5.787, 9.659], [4.695, 13.51, 9.659], [0.08, 1.859, 9.786], [2.531, 9.582, 9.786], [4.093, 7.111, 9.885], [-1.162, 14.834, 9.885], [5.788, 5.578, 10.058], [0.533, 13.301, 10.058], [2.29, 1.56, 10.355], [4.702, 9.279, 10.369], [-1.304, 7.739, 10.638], [1.182, 15.454, 10.635], [0.288, 5.269, 10.742], [2.751, 12.952, 10.788], [5.845, 1.368, 10.768], [0.571, 9.089, 10.755], [6.09, 3.576, 11.161], [0.771, 11.33, 11.2], [3.728, 4.973, 11.266], [-1.59, 12.73, 11.308], [1.991, 7.363, 11.336], [4.388, 14.992, 11.409], [3.993, 2.192, 11.879], [-1.294, 9.953, 11.804], [1.702, 3.198, 11.86], [4.102, 10.912, 12.078], [6.04, 5.836, 12.322], [0.808, 13.614, 12.367], [1.876, 0.434, 12.431], [4.284, 8.185, 12.457], [7.245, 1.887, 12.669], [1.916, 9.622, 12.662], [-0.136, 4.175, 12.79], [2.194, 11.872, 12.899], [5.408, 0.186, 13.121], [0.121, 7.907, 12.965], [1.736, 5.502, 13.08], [4.148, 13.068, 13.539], [3.417, 3.914, 13.249], [-1.769, 11.602, 13.24], [2.309, 7.594, 13.551], [4.802, 15.317, 13.589], [4.029, 6.024, 14.025], [-1.152, 13.738, 14.068], [5.612, 3.65, 13.875], [0.266, 11.416, 13.977], [5.882, 7.45, 13.883], [0.612, 15.27, 13.99], [3.672, 2.023, 14.483], [-1.794, 9.646, 14.358], [1.338, 3.396, 14.341], [2.917, 10.957, 14.842], [-0.509, 5.681, 14.54], [1.766, 13.416, 14.683], [1.446, 0.716, 14.922], [3.891, 8.256, 15.1], [4.736, 28.038, 16.528], [5.039, 21.718, 16.907], [7.124, 24.867, 16.882], [0.84, 28.239, 16.385], [5.254, 15.364, 17.339], [6.945, 18.246, 16.605], [0.976, 21.473, 16.832], [3.168, 24.728, 16.958], [1.551, 15.386, 17.813], [2.816, 18.237, 16.263], [2.223, 26.947, 19.345], [2.709, 20.886, 19.376], [4.434, 24.052, 20.011], [6.084, 27.11, 19.213], [3.111, 14.462, 20.212], [4.578, 17.773, 19.56], [6.574, 20.688, 19.902], [0.484, 23.889, 19.652], [6.833, 14.55, 19.876], [0.831, 17.945, 19.644], [0.687, 27.691, 22.719], [1.038, 21.512, 22.719], [2.789, 24.602, 22.719], [4.541, 27.691, 22.719], [1.389, 15.334, 22.719], [3.14, 18.423, 22.719], [4.891, 21.512, 22.719], [6.643, 24.602, 22.719], [5.242, 15.334, 22.719], [6.994, 18.423, 22.719], [4.424, 29.75, 25.739], [4.774, 23.572, 25.739], [6.526, 26.661, 25.739], [0.57, 29.75, 25.739], [5.125, 17.393, 25.739], [6.877, 20.483, 25.739], [0.921, 23.572, 25.739], [2.672, 26.661, 25.739], [1.272, 17.393, 25.739], [3.023, 20.483, 25.739]]}, "structure_relaxed_by_DFT": {"cell_angstrom": [[7.707, 0.0, 0.0], [-2.804, 15.446, 0.0], [0.0, 0.0, 31.239]], "elements": ["F", "F", "F", "F", "F", "F", "F", "F", "Y", "Y", "F", "F", "F", "F", "Y", "Y", "Y", "Y", "F", "F", "F", "F", "Y", "Y", "F", "F", "F", "F", "F", "F", "F", "F", "F", "F", "F", "F", "F", "F", "F", "F", "Y", "Y", "F", "F", "F", "F", "Y", "Y", "Y", "Y", "F", "F", "F", "F", "Y", "Y", "F", "F", "F", "F", "F", "F", "F", "F", "F", "F", "F", "F", "F", "F", "F", "F", "Y", "Y", "F", "F", "F", "F", "Y", "Y", "Y", "Y", "F", "F", "F", "F", "Y", "Y", "F", "F", "F", "F", "F", "F", "F", "F", "La", "La", "La", "La", "La", "La", "La", "La", "La", "La", "La", "La", "La", "La", "La", "La", "La", "La", "La", "La", "La", "La", "La", "La", "La", "La", "La", "La", "La", "La", "La", "La", "La", "La", "La", "La", "La", "La", "La", "La"], "positions_angstrom": [[-0.987, 6.795, 5.5], [1.465, 14.518, 5.5], [1.054, 1.328, 5.818], [3.506, 9.052, 5.818], [6.737, 3.662, 6.091], [1.482, 11.386, 6.091], [4.523, 5.338, 6.112], [-0.733, 13.062, 6.112], [4.762, 7.451, 6.529], [-0.494, 15.174, 6.529], [2.615, 3.462, 6.693], [5.067, 11.185, 6.693], [4.141, 1.261, 6.56], [-1.115, 8.984, 6.56], [0.454, 7.324, 7.004], [2.905, 15.047, 7.004], [4.776, 3.373, 7.166], [-0.479, 11.096, 7.166], [6.476, 1.601, 7.388], [1.22, 9.324, 7.388], [2.681, 6.955, 7.369], [-2.574, 14.678, 7.369], [0.62, 2.959, 7.475], [3.072, 10.682, 7.475], [0.86, 5.274, 7.773], [3.312, 12.997, 7.773], [6.22, 6.739, 8.098], [0.965, 14.462, 8.098], [2.011, 1.221, 8.188], [4.463, 8.944, 8.188], [6.459, 3.982, 8.595], [1.204, 11.705, 8.595], [4.11, 4.926, 8.676], [-1.146, 12.649, 8.676], [0.817, 7.484, 9.17], [3.269, 15.207, 9.17], [4.42, 2.166, 9.217], [-0.836, 9.89, 9.217], [1.962, 3.548, 9.325], [4.414, 11.272, 9.325], [2.243, 5.787, 9.659], [4.695, 13.51, 9.659], [0.08, 1.859, 9.786], [2.531, 9.582, 9.786], [4.093, 7.111, 9.885], [-1.162, 14.834, 9.885], [5.788, 5.578, 10.058], [0.533, 13.301, 10.058], [2.286, 1.567, 10.394], [4.693, 9.281, 10.408], [-1.317, 7.743, 10.577], [1.17, 15.467, 10.571], [0.281, 5.282, 10.678], [2.745, 12.972, 10.707], [5.837, 1.345, 10.833], [0.557, 9.069, 10.799], [6.103, 3.574, 11.124], [0.781, 11.323, 11.129], [3.728, 4.978, 11.227], [-1.612, 12.714, 11.268], [2.011, 7.363, 11.284], [4.424, 14.993, 11.368], [3.985, 2.236, 11.825], [-1.312, 9.979, 11.761], [1.678, 3.221, 11.825], [4.06, 10.918, 12.018], [6.043, 5.83, 12.264], [0.801, 13.623, 12.278], [1.887, 0.497, 12.395], [4.294, 8.21, 12.405], [7.234, 1.893, 12.646], [1.901, 9.62, 12.607], [-0.154, 4.182, 12.803], [2.151, 11.88, 12.868], [5.382, 0.203, 12.936], [0.106, 7.905, 12.821], [1.719, 5.522, 13.006], [4.076, 13.112, 13.428], [3.395, 3.944, 13.258], [-1.857, 11.608, 13.254], [2.303, 7.603, 13.537], [4.786, 15.322, 13.592], [4.038, 6.05, 13.974], [-1.166, 13.765, 13.954], [5.586, 3.668, 13.848], [0.207, 11.404, 13.865], [5.908, 7.444, 13.859], [0.63, 15.304, 13.971], [3.648, 2.032, 14.416], [-1.853, 9.642, 14.25], [1.339, 3.415, 14.28], [2.906, 10.98, 14.734], [-0.502, 5.663, 14.485], [1.7, 13.372, 14.596], [1.404, 0.744, 14.9], [3.841, 8.289, 15.06], [4.654, 28.19, 16.401], [4.993, 21.806, 16.88], [6.959, 24.895, 16.767], [0.79, 28.272, 16.33], [5.183, 15.447, 17.326], [6.914, 18.263, 16.543], [0.941, 21.666, 16.815], [3.098, 24.802, 16.79], [1.487, 15.321, 17.786], [2.715, 18.25, 16.288], [2.224, 26.941, 19.358], [2.638, 20.794, 19.574], [4.439, 24.096, 20.0], [6.142, 27.189, 19.387], [3.133, 14.462, 20.208], [4.506, 17.931, 19.586], [6.366, 20.709, 19.765], [0.562, 24.084, 19.733], [6.791, 14.575, 19.923], [0.71, 18.076, 19.771], [0.745, 27.635, 22.829], [1.096, 21.456, 22.829], [2.847, 24.546, 22.829], [4.599, 27.635, 22.829], [1.447, 15.278, 22.829], [3.198, 18.367, 22.829], [4.95, 21.456, 22.829], [6.701, 24.546, 22.829], [5.3, 15.278, 22.829], [7.052, 18.367, 22.829], [4.482, 29.694, 25.849], [4.833, 23.516, 25.849], [6.584, 26.605, 25.849], [0.628, 29.694, 25.849], [5.184, 17.337, 25.849], [6.935, 20.426, 25.849], [0.979, 23.516, 25.849], [2.73, 26.605, 25.849], [1.33, 17.337, 25.849], [3.081, 20.426, 25.849]]}, "notes_on_the_results": {"warnings": ["Relaxed from where they part, the two sides would give 1.05 J/m². The work to part is less, since a side lies lower when it's relaxed as it was first made."]}, "run_times": ["search of a film's placings with PET-MAD (136 atoms): 142 s on 16 vCPUs (Intel Xeon).", "r²SCAN+rVV10 relaxation of a slab, 5 runs (40 to 136 atoms): 82 to 809 s each on 16 vCPUs (AMD EPYC).", "r²SCAN+rVV10 levels of a slab (136 atoms): 207 s on 16 vCPUs (Intel Xeon)."]}